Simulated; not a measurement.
{"formula": "Na3MnOS3", "space_group": "Cmc2_1", "property": "refractive index and optical absorption", "method": {"name": "r²SCAN by independent particles, moved to HSE06's gap, without excitons, local fields, phonons or spin–orbit coupling", "program": "dft", "known_error": "We have no test on magnets, and in our tests on 54 other crystals with direct gaps over 1.2 eV, it missed the refractive index measured below the gap by 3% on average."}, "notes": ["In a magnet one shift for all transitions is crude, and those within an ion's own shell, which colour many such crystals, are missing.", "The onsets share the error of HSE06's gap. In our tests on 44 magnetic insulators of 3d metals, HSE06 missed the measured gap, mostly an edge of absorption, by 0.7 eV on average, and was usually too wide.", "Coordinates of k are in the reciprocal axes of the conventional cell.", "The remaining notes are on the crystal's structure and ground state.", "r²SCAN can choose the wrong magnetic order, or give one to a crystal that really has none."], "caution": "The crystal's structure or ground state is in some doubt; see the notes after the results.", "structure": {"cell": {"a": 9.606, "b": 11.672, "c": 5.896}, "sites": [["Na", "4a", 0, 0.1231, 0], ["Na", "8b", 0.2063, 0.3803, 0.0348], ["Mn", "4a", 0, 0.2959, 0.4259], ["O", "4a", 0, 0.3033, 0.1468], ["S", "4a", 0, 0.1185, 0.5195], ["S", "8b", 0.1846, 0.3712, 0.5511]], "relaxed_in": "r²SCAN", "starting_structure": "a calculated one from the Open Quantum Materials Database"}, "values": {"refractive_index_at_long_wavelengths": 2.25, "electronic_permittivity": 5.06, "refractive_index_at_589_nm": 2.68, "refractive_index_at_589_nm_by_polarisation": {"along a": 2.91, "along b": 2.86, "along c": 2.21}, "birefringence_at_long_wavelengths": 0.295, "birefringence_at_589_nm": 0.703, "abbe_number": null, "onset_of_direct_absorption_at_1_per_μm_eV": 1.84, "onset_above_band_gap_eV": 0.05, "onset_of_direct_absorption_at_10_per_μm_eV": 2.27, "direct_absorption_at_589_nm_per_μm": 7.5, "efficiency_of_an_ideal_solar_cell_0.5_μm_thick_by_direct_absorption_percent": 25.6}, "ground_state": {"method": "r²SCAN", "program": "dft", "energy_above_hull_meV_per_atom": 129, "magnetic_order": "ferromagnetic"}, "notes_on_the_results": {"notes": ["Every transition is moved up by 0.68 eV, which makes the least direct gap 1.79 eV, as in HSE06. That is also its band gap.", "The transition across r²SCAN's least direct gap, at a point near k = (0.11, 1, 0), is weak: its Kane energy 2|p|²/m is 0.12 eV, as a mean over polarisations (0.17 along a, 0.00 along b and 0.19 along c). The first transition at that point whose mean Kane energy is 1 eV or more lies 2.58 eV higher.", "Some polarisation reaches 1 per μm at 1.80 eV, and at 1.98 eV all of them do, a spread of 0.18 eV. By axis, it is first reached at 1.88 eV along a, 1.98 eV along b and 1.80 eV along c.", "Up to 9 eV, the mean ε₂, smoothed by 0.1 eV, has peaks of 5.0 at 3.2 eV, 4.1 at 4.5 eV, 4.3 at 5.4 eV and 3.8 at 7.9 eV.", "Light of 589 nm lies above the direct gap, so the index there is the real part of a complex one, which we haven't tested and which can change fast with the wavelength. The mean index doesn't rise from 656 nm to 486, where it is 2.67 and 2.64, so it has no Abbe number.", "Sunlight (AM1.5G) offers 20.0 mA/cm² above the band gap of 1.79 eV, of which a film 500 nm thick on a mirror, with no reflection at its front, absorbs 18.7. With only the radiative loss of a perfect absorber with that gap, a film's efficiency would be 25.6%.", "The remaining notes are on the crystal's structure and ground state.", "Without a U, the gap in r²SCAN of a compound with moments on an open d shell can be several times too narrow."]}, "run_times": {"this_property": ["HSE06 single point with band energies (16 atoms, 36 k-points, bands at 7 k-points, spin-polarised): 79 s on 16 vCPUs (Intel Xeon).", "r²SCAN single point with independent-particle optics (16 atoms, 128 k-points, 142 bands, k·p interpolation between the k-points, spin-polarised): 89 s on 16 vCPUs (Intel Xeon).", "r²SCAN single point with independent-particle optics (16 atoms, 128 k-points, 1 k-point for the optics, 33 empty bands, spin-polarised): 31 s on 16 vCPUs (AMD EPYC).", "Together these used 53 vCPU-minutes."]}}